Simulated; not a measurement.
{"formula": "Fe7Al2", "space_group": "P-3m1", "property": "electric field gradients and quadrupole couplings", "method": {"name": "r²SCAN", "program": "dft", "known_error": "In our tests on 74 crystals, none a known magnet or with a U, 83 quadrupole couplings lay typically 10% from the measured ones, but small ones can be far off, and in four salts with nearly degenerate d orbitals Fe's Mössbauer splittings were mostly 1.6 to 3 times too large."}, "notes": ["The gradients are for atoms at rest. Vzz is the tensor's principal value of largest size. A coupling is the size of eQVzz/h, for the isotope's tabulated quadrupole moment Q (Stone, IAEA, INDC(NDS)-0833, 2021). A site's number counts its element's sites in the structure's order.", "The gradients are those of the magnetic state, whose order, uneven filling of the orbitals or slight distortion can give a site a gradient or an asymmetry that the structure's symmetry forbids. Where it makes a site's atoms differ, the largest is given. An NQR line leaves out the hyperfine field of that order, which would split it.", "The remaining notes are on the crystal's structure and ground state.", "r²SCAN puts the magnetic metals Cr, Fe and Co too low in energy beside many of their compounds, so one that has been made can seem unstable, most of all where that element is among its competing phases.", "r²SCAN can give a metal moments that are too large, or that the real one lacks, and can choose the wrong order."], "caution": "Some of these results are doubtful; see the notes after them.", "structure": {"cell": {"a": 4.098, "c": 7.458}, "sites": [["Fe", "1a", 0, 0, 0], ["Fe", "2c", 0, 0, 0.3398], ["Fe", "2d", "1/3", "2/3", 0.1058], ["Fe", "2d", "1/3", "2/3", 0.4315], ["Al", "2d", "1/3", "2/3", 0.7704]], "relaxed_in": "r²SCAN", "starting_structure": "a guess, made by putting other elements into another crystal's structure, and relaxing or resizing it with learned potentials"}, "values": {"sites": {"Fe1": {"Vzz_1e21_V_per_m2": 1.01, "asymmetry": 0.0}, "Fe2": {"Vzz_1e21_V_per_m2": -1.71, "asymmetry": 0.0}, "Fe3": {"Vzz_1e21_V_per_m2": -0.63, "asymmetry": 0.0}, "Fe4": {"Vzz_1e21_V_per_m2": 0.67, "asymmetry": 0.0}, "Al": {"Vzz_1e21_V_per_m2": -0.04}}}, "ground_state": {"method": "r²SCAN", "program": "dft", "energy_above_hull_meV_per_atom": 9, "magnetic_order": "ferromagnetic"}, "notes_on_the_results": {"notes": ["By Löwdin's projections, Al's p orbital along the axis of Vzz holds 0.96 electrons, and the two across it 0.96 each on average. These counts move charge from anions to cations, so they compare only between sites with like neighbours, and to about 0.03 electron. In our tests an imbalance of under 0.2 electron followed the gradient poorly.", "At Fe1, Fe2, Fe3 and Fe4, a coarser mesh of k-points may change the gradient by up to a quarter, or by 0.04 × 10²¹ V/m² where it is small.", "At Al the asymmetry comes out as 0.00, with Vzz along c (towards a neighbouring Fe), and 27Al's coupling and highest NQR line as 0.138 and 0.041 MHz. Only Vzz is given as a value, and it shows only that the gradient is near zero, since in a metal so small a one may be mostly the k-mesh's noise."]}, "run_times": {"this_property": ["r²SCAN single point with electric field gradients, 2 runs (9 atoms, spin-polarised): 36 s (2,187 k-points) and 66 s (4,400 k-points) on 16 vCPUs (AMD EPYC).", "r²SCAN single point (9 atoms, 972 k-points, spin-polarised): 31 s on 16 vCPUs (AMD EPYC).", "Together these used 35 vCPU-minutes."]}}